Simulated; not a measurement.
{"formula": "SrScS2F", "space_group": "P4/mmm", "property": "infrared spectrum", "method": {"name": "r²SCAN, from the harmonic vibrations at Γ and the Born charges", "program": "dft", "known_error": "In our tests of r²SCAN on 200 measured infrared and Raman lines of 41 crystals, half of the frequencies were within 1.6% and nine in ten within 7%, soft ones worst, but no intensity was compared with a measurement."}, "notes": ["By symmetry, the optical modes are 3A2u + 4Eu, seen in infrared spectra alone; and B2u, seen in neither.", "Only a few kinds of bond are examined in naming a mode's motion, so it may also stretch others.", "The lines are at their harmonic, transverse frequencies. Stability away from Γ wasn't calculated. Intensities are areas, averaged over directions and for a mole of the formula as it's written. A relative one has the largest as 100, and is null where symmetry forbids the line. Brackets give the direction of the field that is absorbed. Only the main shares of the kinetic energy are given.", "The remaining notes are on the crystal's structure and ground state.", "The gap in r²SCAN is typically 20 to 30% too narrow, by our tests."], "caution": "Some of these results are doubtful; see the notes after them.", "structure": {"cell": {"a": 5.049, "c": 4.056}, "sites": [["Sr", "1a", 0, 0, 0], ["Sc", "1d", 0.5, 0.5, 0.5], ["S", "2e", 0, 0.5, 0.5], ["F", "1c", 0.5, 0.5, 0]], "relaxed_in": "r²SCAN", "starting_structure": "a calculated one from the Alexandria database"}, "values": {"infrared_active_lines": 7, "strongest_line_cm-1": 337, "its_intensity_km_per_mol": 1082, "total_intensity_km_per_mol": 3627, "highest_polar_longitudinal_frequency_cm-1": 555, "lines": [{"frequency_cm-1": 66, "symmetry": "Eu (⊥ c)", "relative_intensity": 24, "raman_active": false, "kinetic_energy": "Sr 50%, F 31%"}, {"frequency_cm-1": 83, "symmetry": "A2u (∥ c)", "relative_intensity": 13, "raman_active": false, "kinetic_energy": "Sr 59%, S 19%, Sc 15%"}, {"frequency_cm-1": 95, "symmetry": "B2u", "relative_intensity": null, "raman_active": false, "kinetic_energy": "S 100%"}, {"frequency_cm-1": 135, "symmetry": "Eu (⊥ c)", "relative_intensity": 32, "raman_active": false, "kinetic_energy": "S 73%, F 19%"}, {"frequency_cm-1": 163, "symmetry": "A2u (∥ c)", "relative_intensity": 16, "raman_active": false, "kinetic_energy": "S 50%, Sc 43%"}, {"frequency_cm-1": 174, "symmetry": "Eu (⊥ c)", "relative_intensity": 95, "raman_active": false, "kinetic_energy": "Sc 56%, F 35%"}, {"frequency_cm-1": 337, "symmetry": "Eu (⊥ c)", "relative_intensity": 100, "raman_active": false, "kinetic_energy": "S 80%"}, {"frequency_cm-1": 472, "symmetry": "A2u (∥ c)", "relative_intensity": 55, "raman_active": false, "kinetic_energy": "F 78%, Sc 21%", "motion": "stretches Sc–F"}]}, "ground_state": {"method": "r²SCAN", "program": "dft", "energy_above_hull_meV_per_atom": 60, "magnetic_order": "none"}, "notes_on_the_results": {"notes": ["The second strongest line, at 174 cm⁻¹, is 95% as strong as the strongest, so a small error could make them change places.", "The Born charges, as means over directions and each element's atoms, are 2.59 for Sr, 4.46 for Sc, −2.65 for S and −1.75 for F. A line's dipole needn't follow from the mean Born charges, since their principal values run from 3.24 to 5.07 for Sc, from −4.02 to −1.52 for S and from −2.97 to −1.14 for F."]}, "run_times": {"this_property": ["r²SCAN DFPT Γ-point phonons, permittivity and Born charges with their ground state (5 atoms, 144 k-points, 891-point k-mesh for the density and further k-points of its own for the field's response): 76 s on 4 vCPUs (Intel Xeon).", "r²SCAN DFPT Γ-point phonons with their ground state (5 atoms, 588 k-points): 32 s on 16 vCPUs (Intel Xeon).", "Together these used 14 vCPU-minutes."]}}